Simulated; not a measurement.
{"formula": "La2H2ICl3", "space_group": "P3m1", "property": "relaxed structure and formation energy", "method": {"name": "r²SCAN+rVV10", "program": "dft", "known_error": "On layered crystals in our tests, it missed measured formation enthalpies by 0.08 eV per atom and volumes by 1.9% on average. Its competing phases and elements may have used any of our builds. Put on one zero, their energies agreed within 0.13 meV per atom in nine of ten, but about one magnetic run in fifty ended in another state."}, "notes": ["The values with spin–orbit coupling rest on a further run, with no atom moved. All the others leave it out.", "The hull is built from a list of measured and predicted phases of these elements, in the same method. Most of those were relaxed by a learned potential and then loosely by DFT, which in a few left the potential's cell as it was.", "The formation energy leaves out zero-point energy, which matters with so much hydrogen.", "A label such as La1 counts that element's sites, in the structure's order.", "Our list of phases has no other structure of this formula, so none was compared.", "The gap of a halide in r²SCAN+rVV10 is typically 25 to 35% too narrow, by our tests.", "With spin–orbit coupling a gap in r²SCAN+rVV10 is usually too narrow, so it needn't be nearer the real one than the gap without."], "caution": "Some of these results are doubtful; see the notes after them.", "structure": {"cell": {"a": 4.083, "c": 13.5}, "sites": [["La", "1a", 0, 0, 0], ["La", "1a", 0, 0, 0.4691], ["H", "1b", "1/3", "2/3", 0.4691], ["H", "1c", "2/3", "1/3", 0.9959], ["I", "1b", "1/3", "2/3", 0.8339], ["Cl", "1b", "1/3", "2/3", 0.1283], ["Cl", "1c", "2/3", "1/3", 0.3389], ["Cl", "1c", "2/3", "1/3", 0.5993]], "relaxed_in": "r²SCAN+rVV10", "before_relaxation": {"source": "a calculated one from the Open Quantum Materials Database", "space_group": "P3m1", "cell": {"a": 4.083, "c": 14.74}, "sites": [["La", "1a", 0, 0, 0], ["La", "1a", 0, 0, 0.4891], ["H", "1b", "1/3", "2/3", 0.4894], ["H", "1c", "2/3", "1/3", 0.9936], ["I", "1b", "1/3", "2/3", 0.8484], ["Cl", "1b", "1/3", "2/3", 0.1175], ["Cl", "1c", "2/3", "1/3", 0.3703], ["Cl", "1c", "2/3", "1/3", 0.608]]}}, "values": {"formation_energy_eV_per_atom": -2.0, "energy_above_hull_meV_per_atom": 4, "cohesive_energy_eV_per_atom": 4.31, "band_gap_eV": 3.59, "gap_is_direct": false, "least_direct_gap_eV": 3.73, "density_g_per_cm3": 4.37, "volume_Å3_per_atom": 24.36, "magnetic_order": "none", "formation_energy_with_spin_orbit_eV_per_atom": -1.997, "band_gap_with_spin_orbit_eV": 3.28, "least_direct_gap_with_spin_orbit_eV": 3.44, "dimensions_of_bonding": 2, "is_polar": true, "nearest_neighbours_Å": {"La–H": 2.36, "La–Cl": 2.93, "H–I": 3.22}, "neighbours": {"La1": "3 H at 2.36 Å, 3 Cl at 2.93 Å and 3 I at 3.25 Å", "La2": "3 H at 2.36 Å and 6 Cl at 2.94 Å", "H1 and H2": "3 La at 2.36 Å", "I": "3 H at 3.22 Å and 3 La at 3.25 Å", "Cl1, Cl2 and Cl3": "3 La at 2.93 to 2.94 Å"}, "lowest_mixture_of_other_formulas": [{"formula": "LaHCl2", "space_group": "P6_3/mmc", "share_of_atoms": 0.75, "formation_energy_eV_per_atom": -2.167, "structure_is_by_analogy": true}, {"formula": "LaHI2", "space_group": "P6_3/mmc", "share_of_atoms": 0.25, "formation_energy_eV_per_atom": -1.515, "structure_is_by_analogy": true}], "energy_above_that_mixture_meV_per_atom": 4}, "notes_on_the_results": {"notes": ["DFT reaches this structure both by itself and after a learned potential has taken the relaxation's first steps. No distortion of lower symmetry was looked for, except any that an order of spins or orbitals brings, so the crystal may be unstable against one.", "The crystal's relaxation moved far from the starting structure.", "Through its 3 H, 3 I and 3 Cl, La1 shares faces with 6 La. Through its 3 H and 6 Cl, La2 shares faces with 6 La.", "The strongest bonds, judged by their lengths, form layers, and the shortest contact between those is Cl–Cl at 3.69 Å.", "The formation energy is relative to double hcp La, H₂ molecules, solid I₂ and Cl₂ molecules.", "No moments survive from a start with parallel spins.", "The band gap is indirect, from a point near k = (0.04, 0.01, 0.5) to K. The least direct gap lies at Γ. Here k is in the reciprocal axes of the conventional cell."]}, "run_times": {"relaxation_and_ground_state": ["The learned potential PET-MAD, first guess at the structure, which DFT may not use (8 atoms): 15 s on 4 vCPUs (Intel Xeon).", "r²SCAN+rVV10 single point, 3 runs (8 atoms): from 14 s to 23 s (both of those: 72 k-points, spin-polarised) on 4 vCPUs (Intel Xeon), summing to 51 s.", "r²SCAN+rVV10 relaxation, 3 runs (8 atoms): from 7 s (36 k-points, 4 steps) to 20 s (72 k-points, 7 steps) on 4 vCPUs, summing to 36 s.", "r²SCAN+rVV10 relaxation (8 atoms, 225 k-points, 2 steps): 12 s on 16 vCPUs (Intel Xeon).", "r²SCAN+rVV10 single point with band energies, 3 runs (8 atoms, 72 k-points): from 8 s (bands at 29 k-points) to 14 s (bands at 61 k-points) on 4 vCPUs (Intel Xeon), summing to 31 s.", "r²SCAN+rVV10+SOC single point with band energies, 2 runs (8 atoms, 36 k-points): 7 s (bands at 12 k-points) and 15 s (with a search for the band edges over many further k-points) on 16 vCPUs (Intel Xeon).", "Together these used 18 vCPU-minutes."]}}